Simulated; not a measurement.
{"formula": "NiSnF4", "space_group": "P-1", "property": "lattice thermal conductivity", "of": {"temperature_K": 600}, "method": {"name": "the phonons' Boltzmann equation with three-phonon, four-phonon and isotope scattering but none by spins, and wave-like tunnelling between branches, on forces from r²SCAN+U", "program": "The DFT code, phono3py 4.13 and FourPhonon 1.3, with our own scripts for the force constants", "known_error": "In our tests near 300 K, some in PBEsol, crystals that were too anharmonic for this method or had imaginary modes came out at 0.3 to 4 times the measured value."}, "notes": ["The crystal is taken as perfectly ordered, and any mixing of its elements on one kind of site, as in a solid solution, would usually lower the conductivity, and greatly if their masses differ widely.", "The forces are those of the antiferromagnetic state that was calculated, at 0 K. Heat that the spins carry is left out, and so is their scattering of phonons. That scattering would lower the lattice's part, above all where the spins are disordered. In our test at 300 K, MnF₂, MnO and MnTe, and NiO and Fe₂O₃ with a U, came out at 0.7 to 1.4 times their measured conductivities, but Cr₂O₃ at 3.4 times.", "Wavevectors q are in the reciprocal axes of the conventional cell.", "The values leave out spin–orbit coupling.", "The remaining notes are on the crystal's structure and ground state.", "In our tests on five chlorides and bromides, the gap in r²SCAN with a U was up to 1.5 eV too narrow. We have tested no fluoride, whose gap may be several eV too narrow.", "r²SCAN+U can choose the wrong magnetic order, or give one to a crystal that really has none."], "caution": "Some of these results are doubtful; see the notes after them.", "values": {"conductivity_W_per_m_K": null}, "structure": {"cell": {"a": 4.989, "b": 5.419, "c": 6.609, "alpha": 73.2, "beta": 70.74, "gamma": 89.8}, "sites": [["Ni", "1a", 0, 0, 0], ["Ni", "1e", 0.5, 0.5, 0], ["Sn", "2i", 0.2326, 0.7323, 0.57], ["F", "2i", 0.0181, 0.9698, 0.3072], ["F", "2i", 0.1855, 0.4514, 0.3014], ["F", "2i", 0.2354, 0.3476, 0.8818], ["F", "2i", 0.3484, 0.8292, 0.8785]], "relaxed_in": "r²SCAN+U (U = 2.4 eV on Ni)", "starting_structure": "a calculated one from the Alexandria database"}, "ground_state": {"method": "r²SCAN+U", "program": "dft", "energy_above_hull_meV_per_atom": 22, "magnetic_order": "antiferromagnetic"}, "notes_on_the_results": {"notes": ["The conductivity isn't settled, since at 600 K the calculated widths of its phonons are on average 17.3% of their frequencies, counting none as over 100%, and we trust this perturbation theory only up to 8%. Without four-phonon scattering, whose calculated rates are unsure once they are so high, the mean width would be 10.9%. The fitted force constants give no imaginary phonon.", "The solution itself came to 0.97 W/(m K), as a mean over directions. That and the figures below may be far off, and count as no values. In our tests, crystals that were too anharmonic mostly came out at 0.4 to 0.9 times their measured conductivities, but CuI at 4 times. The force constants were fitted to the forces in 70 randomly displaced supercells, with Born charges found by perturbation theory with PBEsol+U, on the crystal as relaxed in that, with a U of 6.2 eV on Ni.", "By direction, the solution came to 1.04 W/(m K) along a, 1.03 along b and 0.92 along c, and its principal values are 0.84, 0.99 and 1.09. The lowest lies 18° from the normal to a and b.", "The heat capacity is 2.99 MJ/(m³ K). In displacements as large as classical thermal motion's, the cubic forces are 29% of the harmonic ones. The strongest bonds set that figure, which says little of a loosely held atom. Over all the modes, most of which carry little heat, the phonons' widths are on average 17.3% of their frequencies, and would be 10.9% without four-phonon scattering. Four-phonon collisions make 35% of the scattering of those that carry the heat.", "Half of the heat is carried by phonons below 64 cm⁻¹, and nine tenths below 342, in a spectrum that reaches 510. Half is carried by free paths of over 0.67 nm, in modes that hold 2.7% of the heat capacity. Half is carried by phonons that are faster than 1.9 km/s, and half by those that live longer than 0.45 ps. These medians follow whichever modes still carry the heat, so more scattering can raise them.", "By frequency, in steps of 50 cm⁻¹ from zero, the shares of the heat are 43, 17, 8, 7, 7, 5, 3, 3 and 4%, with 2% above 450. By branch, counted from the lowest at each wavevector, the first 6 carry 15, 28, 10, 4, 3 and 2%, and the other 30 together 38%.", "These are the 8 modes with the largest shares of the heat on this mesh of 693 wavevectors, each with its number of equivalent wavevectors, its frequency, speed and lifetime, and their joint share: branch 2 at q = (1/11, 0, 0), ×2, 18 cm⁻¹, 2.7 km/s, 15 ps, 3.6%; branch 2 at q = (0, 1/9, 0), ×2, 20 cm⁻¹, 2.8 km/s, 10 ps, 3.0%; branch 1 at q = (1/11, 0, 0), ×2, 15 cm⁻¹, 2.4 km/s, 10 ps, 1.9%; branch 2 at q = (1/11, 0, 1/7), ×2, 20 cm⁻¹, 2.4 km/s, 8.3 ps, 1.9%; branch 3 at q = (1/11, 0, 0), ×2, 24 cm⁻¹, 3.7 km/s, 3.8 ps, 1.6%; branch 1 at q = (0, 1/9, 0), ×2, 17 cm⁻¹, 2.4 km/s, 6.4 ps, 1.4%; branch 2 at q = (0, 0, 1/7), ×2, 20 cm⁻¹, 2.5 km/s, 5.4 ps, 1.3%; branch 2 at q = (1/11, 1/9, 1/7), ×2, 25 cm⁻¹, 2.5 km/s, 5.6 ps, 1.2%. The modes nearest Γ also stand for the longer waves that the mesh misses, so their shares, and those of the lowest frequencies, depend on the mesh. The four-phonon rates are sampled at random, so the lifetime and share of a mode that is scattered mostly that way can be far off.", "It would be 26% higher without four-phonon scattering, the same with one isotope of each element, and the same by relaxation times. Tunnelling between modes gives 63% of it, or 0.61 W/(m K), which is left out of the shares of the heat above. Our own correction for the longest sound waves, which phono3py's mesh samples poorly, gives 4% of the conductivity. In grains of 100 nm, whose walls scatter every phonon, it is 0.95 W/(m K), or 98% as much. That includes 0.61 W/(m K) of tunnelling, which was calculated again with the walls' scattering added to the modes' widths. Of the heat in those grains, tunnelling aside, half is carried below 73 cm⁻¹ and nine tenths below 354, and the lowest three branches carry 50%. With tunnelling, the conductivity within such a grain is 1.00 W/(m K) along a, 1.01 along b and 0.90 along c. Tunnelling isn't calculated again for the mean values without four-phonon scattering and with one isotope of each element, but is held at 0.61 W/(m K).", "By the fitted force constants, the lowest optical mode at Γ is 66 cm⁻¹, moving the atoms mostly along c, with 95% of its kinetic energy on Sn; and the lowest mode of the waves that double the cell, at q = (0, 0, 1/2), is 34 cm⁻¹, with 77% of its kinetic energy on Sn and 13% on F. Under 40 cm⁻¹ the fit can be off by tens of cm⁻¹, and can hide a weak instability. A mode can be low because its atoms are heavy, so these shares needn't show which atom is held most loosely.", "At 600 K its phonons are strongly damped. Heat then also shifts their frequencies, which is left out, and can change the value by a third or more.", "A separate calculation of its harmonic spectrum, by frozen waves, found no imaginary mode at its own wavevectors."]}, "run_times": {"this_property": ["Drawing of randomly displaced supercells: 2 s on 4 vCPUs (AMD EPYC).", "r²SCAN+U single point, 74 runs (spin-polarised): from 18 s (72 atoms, 4 k-points) to 1.9 min (120 atoms, 2×2×2 k-mesh) on 16 vCPUs (AMD EPYC), summing to 43 min.", "PBEsol+U single point (24 atoms, 32 k-points, spin-polarised): 21 s on 4 vCPUs (AMD EPYC).", "PBEsol+U single point (24 atoms, 140 k-points, spin-polarised): 23 s on 16 vCPUs (AMD EPYC).", "PBEsol+U relaxation (24 atoms, 32 k-points, spin-polarised, 7 steps): 17 s on 16 vCPUs (AMD EPYC).", "PBEsol+U single point with band energies, 2 runs (24 atoms, 140 k-points, spin-polarised): 26 s (bands at 30 k-points) and 41 s (bands at 133 k-points) on 16 vCPUs (AMD EPYC).", "PBEsol+U DFPT permittivity and Born charges with their ground state (24 atoms, 32 k-points, further k-points of its own for the field's response, spin-polarised): 58 s on 16 vCPUs (AMD EPYC).", "phono3py and FourPhonon, phonon Boltzmann transport with three-phonon scattering and randomly sampled four-phonon processes, after a fit of force constants to given forces (12 atoms, 693 three-phonon q-points): 8.5 min on 16 vCPUs (AMD EPYC).", "Together these used 14 vCPU-hours."]}}